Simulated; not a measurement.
{"formula": "Zr6Co2Sn", "space_group": "Immm", "property": "orbital make-up of the electronic states", "method": {"name": "r²SCAN, with Löwdin's projections of the states", "program": "our DFT code", "known_error": "In our tests on 61 crystals, our DFT code and VASP agreed within 0.05 eV on a centre and 1 point on a share nine times in ten, but another choice of orbitals often changes a share by 10 to 60% of itself, and typically moves a centre by 0.1 eV, or by 0.3 for an early metal's d and 0.7 for a metal's p."}, "notes": ["Our DFT code projects the states on free atoms' orbitals, made orthogonal by Löwdin's method, and our own script averages over energy, so counts and shares are approximate.", "A shell's centre is the mean energy of the middle 80% of its filled states, over all its element's atoms, and its marks are the means around their 10% and 90% points. Its count includes its share of the bonds, so a formally empty shell has one too.", "Energies are from the Fermi level, and states are counted down to −12 eV, or −17 for Zr 4d, Sn 5s and Sn 5p. A shell may have gaps between its marks, so its centre is a mean and needn't be a level. Weight in a distant band can pull a mark far out, and the centre too.", "Densities of states are of both spins, and are converged to about 5%, except beside narrow peaks and in dips. Those at the Fermi level are averaged over about 0.1 eV, so beside a steep edge they take in its tail.", "The rest of the states lies in shells that aren't named, such as most elements' outer s, or in no orbital, as between the atoms. Most metals' empty p shells aren't projected on, so their neighbours' counts and shares take in part of that weight.", "These states are calculated without spin–orbit coupling, which would split Sn 5p.", "The remaining notes are on the crystal's structure and ground state.", "r²SCAN puts the magnetic metals Cr, Fe and Co too low in energy beside many of their compounds, so one that has been made can seem unstable, most of all where that element is among its competing phases.", "r²SCAN can give a metal moments that are too large, or that the real one lacks, and can choose the wrong order."], "caution": "The crystal's structure or ground state is in some doubt; see the notes after the results.", "values": {"filled_shells": {"Zr 4d": {"electrons_per_atom": 3.1, "centre_eV": -1.75, "lower_mark_eV": -3.7, "upper_mark_eV": -0.3}, "Co 3d": {"electrons_per_atom": 7.8, "centre_eV": -2.15, "lower_mark_eV": -3.2, "upper_mark_eV": -0.9}, "Sn 5s": {"electrons_per_atom": 1.3, "centre_eV": -8.24, "lower_mark_eV": -8.7, "upper_mark_eV": -5.1}, "Sn 5p": {"electrons_per_atom": 3.1, "centre_eV": -2.99, "lower_mark_eV": -4.6, "upper_mark_eV": -1.1}}, "states_at_the_fermi_level_per_eV_per_atom": 0.99, "mean_states_per_eV_per_atom_in_ranges_from_the_fermi_level": {"−1.5 to 0 eV": 1.04, "−0.3 to 0 eV": 1.01, "0 to 0.3 eV": 1.23, "0 to 1.5 eV": 1.06}, "shares_at_the_fermi_level_percent": {"Zr 4d": 71, "Co 3d": 15, "Sn 5p": 3, "the rest": 11}, "states_at_the_fermi_level_per_eV_per_atom_of_its_element": {"Zr 4d": 1.06, "Co 3d": 0.68, "Sn 5s": 0.017, "Sn 5p": 0.24}}, "structure": {"cell": {"a": 8.399, "b": 8.716, "c": 10.048}, "sites": [["Zr", "8l", 0, 0.3001, 0.2371], ["Zr", "8m", 0.1853, 0, 0.1722], ["Zr", "8n", 0.3015, 0.3135, 0], ["Co", "4g", 0, 0.1655, 0], ["Co", "4i", 0, 0, 0.3751], ["Sn", "2b", 0, 0.5, 0.5], ["Sn", "2d", 0.5, 0, 0.5]], "relaxed_in": "r²SCAN", "starting_structure": "a calculated one from the Alexandria database"}, "ground_state": {"method": "r²SCAN", "program": "our DFT code", "energy_above_hull_meV_per_atom": 116, "magnetic_order": "ferrimagnetic", "kind_of_order_is_decided_in_this_method": false}, "notes_on_the_results": {"notes": ["Within 1.5 eV of the Fermi level the density of states, per eV and atom and averaged over about 0.1 eV, is highest (1.43) at +0.35 eV. Within 1.5 eV of the Fermi level it is lowest (0.67) at +1.35 eV.", "The remaining notes are on the crystal's structure and ground state.", "The magnetic order is undecided, since the lowest states are too close to rank with confidence."]}, "run_times": {"this_property": ["Our DFT code, r²SCAN single point with density of states (18 atoms, 6×6×6 k-mesh, 11×11×11 k-mesh for the density of states, spin-polarised): 6.5 min on 16 vCPUs (Intel Xeon)."]}}